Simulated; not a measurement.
{"formula": "RbTaOBr2Cl2", "space_group": "C2", "property": "relaxed structure and formation energy", "method": {"name": "r²SCAN+rVV10", "program": "dft", "known_error": "On layered crystals in our tests, it missed measured formation enthalpies by 0.08 eV per atom and volumes by 1.9% on average. Its competing phases and elements may have used any of our builds. Put on one zero, their energies agreed within 0.13 meV per atom in nine of ten, but about one magnetic run in fifty ended in another state."}, "notes": ["A learned potential took the relaxation's first steps, and DFT finished it. No distortion of lower symmetry was looked for, except any that an order of spins or orbitals brings, so the crystal may be unstable against one.", "The values with spin–orbit coupling rest on a further run, with no atom moved. All the others leave it out.", "The hull is built from a list of measured and predicted phases of these elements, in the same method. Most of those were relaxed by a learned potential and then loosely by DFT, which in a few left the potential's cell as it was.", "In our tests the cohesive energies of 22 transition metals missed by 0.4 eV per atom on average, and a compound carries its elements' errors in proportion.", "Our list of phases has no other structure of this formula, so none was compared.", "The gap of a halide in r²SCAN+rVV10 is typically 25 to 35% too narrow, by our tests.", "With spin–orbit coupling a gap in r²SCAN+rVV10 is usually too narrow, so it needn't be nearer the real one than the gap without."], "values": {"formation_energy_eV_per_atom": -1.969, "energy_above_hull_meV_per_atom": 23, "cohesive_energy_eV_per_atom": 4.48, "band_gap_eV": 2.61, "gap_is_direct": true, "least_direct_gap_eV": 2.61, "density_g_per_cm3": 4.55, "volume_Å3_per_atom": 26.75, "magnetic_order": "none", "formation_energy_with_spin_orbit_eV_per_atom": -1.967, "band_gap_with_spin_orbit_eV": 2.47, "least_direct_gap_with_spin_orbit_eV": 2.47, "dimensions_of_bonding": 2, "is_polar": true, "nearest_neighbours_Å": {"Ta–O": 1.82, "Ta–Cl": 2.4, "Ta–Br": 2.54, "Rb–Cl": 3.31}, "neighbours": {"Rb": "4 Cl (2 at 3.31 and 2 at 3.32 Å) and 4 Br (2 at 3.39 and 2 at 3.40 Å) [RbCl₄Br₄ cube]", "Ta": "2 O at 1.82 and 2.09 Å (180° apart), 2 Cl at 2.40 Å and 2 Br at 2.54 Å [TaO₂Cl₂Br₂ octahedron, uneven bonds, angles 86 to 94°]", "O": "2 Ta at 1.82 and 2.09 Å (180° apart)", "Br": "1 Ta at 2.54 Å and 2 Rb at 3.39 and 3.40 Å", "Cl": "1 Ta at 2.40 Å and 2 Rb at 3.31 and 3.32 Å"}, "shortest_distances_of_other_pairs_Å": {"Rb–Rb": 3.92, "Ta–Ta": 3.92}, "lowest_mixture_of_other_formulas": [{"formula": "Rb2Ta3O5Cl7", "space_group": "C2/c", "share_of_atoms": 0.486, "formation_energy_eV_per_atom": -2.483, "structure_is_by_analogy": true}, {"formula": "RbTaBr6", "space_group": "C2/c", "share_of_atoms": 0.343, "formation_energy_eV_per_atom": -1.334, "structure_is_from": "OQMD"}, {"formula": "RbTaCl6", "space_group": "C2/c", "share_of_atoms": 0.114, "formation_energy_eV_per_atom": -1.893, "structure_is_from": "the Materials Project"}, {"formula": "RbBr", "space_group": "Pm-3m", "share_of_atoms": 0.057, "formation_energy_eV_per_atom": -1.985, "structure_is_from": "the Materials Project"}], "energy_above_that_mixture_meV_per_atom": 23}, "structure": {"cell": {"a": 12.955, "b": 3.917, "c": 7.636, "beta": 104.92}, "sites": [["Rb", "2a", 0, 0, 0], ["Ta", "2b", 0, 0.4613, 0.5], ["O", "2b", 0, 0.9956, 0.5], ["Br", "4c", 0.1468, 0.5036, 0.3358], ["Cl", "4c", 0.1325, 0.5025, 0.7836]], "relaxed_in": "r²SCAN+rVV10", "before_relaxation": {"source": "a calculated one from the Open Quantum Materials Database", "space_group": "C2", "cell": {"a": 13.797, "b": 3.966, "c": 7.743, "beta": 107.05}, "sites": [["Rb", "2a", 0, 0, 0], ["Ta", "2b", 0, 0.4608, 0.5], ["O", "2b", 0, 0.9961, 0.5], ["Br", "4c", 0.1412, 0.5034, 0.3478], ["Cl", "4c", 0.126, 0.5023, 0.791]]}}, "notes_on_the_results": {"notes": ["Through its 2 O, 2 Br and 2 Cl, Ta shares corners with 2 Ta (Ta–O–Ta 180°). That count leaves out Rb.", "The strongest bonds, judged by their lengths, form layers, and the shortest contact between those is Br–Br at 3.72 Å.", "The formation energy is relative to bcc Rb, bcc Ta, O₂ molecules, solid Br₂ and Cl₂ molecules.", "The RbBr in the mixture lies 3 meV per atom below its usual form, which is in space group Fm-3m (COD 9009737).", "No moments survive from a start with parallel spins.", "The band gap is direct, at Γ."]}, "run_times": {"relaxation_and_ground_state": ["The learned potential PET-MAD, first guess at the structure, which DFT may not use (7 atoms): 9 s on 4 vCPUs (Intel Xeon).", "r²SCAN+rVV10 single point, 2 runs (7 atoms): 4 s (36 k-points) and 10 s (60 k-points, spin-polarised) on 4 vCPUs (AMD EPYC).", "r²SCAN+rVV10 relaxation (7 atoms, 60 k-points, 8 steps): 15 s on 4 vCPUs (AMD EPYC).", "r²SCAN+rVV10 relaxation (7 atoms, 225 k-points, 2 steps): 7 s on 16 vCPUs (Intel Xeon).", "r²SCAN+rVV10 single point with band energies, 2 runs (7 atoms, 60 k-points): 5 s (bands at 5 k-points) and 20 s (bands at 86 k-points) on 4 vCPUs.", "r²SCAN+rVV10+SOC single point with band energies, 2 runs (7 atoms, 36 k-points): 7 s (with a search for the band edges over many further k-points) and 11 s (bands at 10 k-points) on 16 vCPUs (Intel Xeon).", "Together these used 11 vCPU-minutes."]}}